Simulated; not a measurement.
{"material": "AlN with Hf on 6.25% of the cation sites and compensating vacancies on 2.08% of the cation sites, as a (0001) film at -1% biaxial strain", "series": ["AlN with 3 Hf on cation sites and 1 cation vacancy, in a cell of 48 formula units, as a film: the strain changes", "AlN with 3 X on cation sites and 1 cation vacancy, in a cell of 48 formula units, as a film at -1% strain: the element X changes"], "method": "Plane-wave PAW DFT in our DFT code, with static nuclei, in a neutral periodic cell of 48 formula units, Al44Hf3N48. Structures were searched with the learned potential PET-MAD, which also proposed the steps, and relaxed on r²SCAN+rVV10's forces at the k-point (¼, ¼, ¼). Values in r²SCAN, PBEsol and LDA are each relaxed again in that functional, on its own lattice, and HSE06's are single points on the r²SCAN+rVV10 structures. Energies, gaps and charges are taken on four k-points that include Γ, after a search for lower electronic states, which also tries spin in the main method, and in the others if the gap is narrow. A gap is between the last filled and the first empty level there, a defect's included. The smooth cutoff is centred at 570 eV, or 510 eV in HSE06. The film is a bulk cell with no surfaces, whose plane is held at this strain from the same composition's stress-free wurtzite phase (positive is tensile). Its height is free. The cations are in one fixed quasi-random arrangement. Coordinations are Hoppe's effective ones, with their weighted bond lengths. The dopants' and vacancies' sites aren't searched again in the reversed state, so it can differ in energy. Uniform reversal is a climbing elastic band on which the columns of atoms along c are held in step. The atoms are otherwise free. A barrier is its top over the starting state. That top wasn't tested for a second unstable direction, so a lower way may lie beside it. The polarisation is half the charge that a reversal moves along c, by Berry phases. Those phases, and the images' and the reversed state's energies, are at (¼, ¼, ¼). The steepest slope is the field along c at which the band's own path would run downhill throughout. Nothing is relaxed in a field, so it only estimates the intrinsic coercive field. Real films switch by nuclei and moving walls, at lower fields. The free path holds no atoms, and its barrier depends on the cell's size. It was searched with PET-MAD, on which its way between the saddles rests. The other methods have only the saddle that is highest in the main one.", "known_errors": ["The checks against measurements give mean differences, for r²SCAN+rVV10 unless another method is named. Our marks were set beforehand. A value's is in brackets, and changes between compositions or stresses have to be within 50% of their size, with 80% going the right way.", "The polarisation, against the remanent one of AlScN, AlBN, AlYN, AlGdN, GaScN and ZnMgO films: 7% off on 15 values (mark 10%); the changes are 37% off; 6 of 6 go the right way. This met our marks.", "The steepest slope of a uniform reversal's energy against its polarisation, in stress-free cells, against alloy films' coercive fields: 4.0 times as large on 9 values (mark 50%). This missed our marks. In clamped AlScN it's 6 times. Films switch by nuclei and moving walls.", "That slope's relative changes, against those of coercive fields: the changes are 39% off; 12 of 14 go the right way. This met our marks.", "Barriers have no measured values. Other dopants weren't checked, nor the effects of vacancies.", "VASP's r²SCAN+rVV10 differs by 1% on 6 barriers (of 228 meV per formula unit on average).", "In undoped crystals, on 24 barriers (of 409 meV per formula unit on average), the differences from the RPA are 3% for r²SCAN+rVV10, 4% for r²SCAN, 8% for PBEsol, 4% for LDA and 2% for HSE06.", "The free path is searched twice, the second time harder, and the lower sound one is kept. ", "Our DFT code warns that the Berry phases' mesh is coarse, but 2×2×4 k-points changed 7 polarisations by 0.2% at most.", "Another quasi-random arrangement of the dopants changed 12 uniform barriers by 4% on average, and 19 meV per formula unit at most."], "starting_state": {"r²SCAN+rVV10": {"a_A": 3.107, "c_A": 5.027, "c_over_a": 1.618, "mean_u": 0.3826, "least_and_most_buckling_of_a_column_A": [0.11, 0.66], "volume_per_cation_site_A3": 21.02, "by_element": {"Al": {"coordination": 4.0, "bond_A": 1.883, "bader_charge_e": 2.5}, "Hf": {"coordination": 4.2, "bond_A": 2.04, "bader_charge_e": 2.34}, "N": {"coordination": 3.9, "bond_A": 1.889, "bader_charge_e": -2.44}}, "mean_stress_in_the_plane_GPa": -4.5}, "gap_eV": {"r²SCAN+rVV10": 3.19, "HSE06": 3.96}}, "uniform_reversal": {"by the layered hexagonal structure": {"motion": "Each buckled layer flattens, and buckles the other way.", "barrier_meV_per_formula_unit": {"r²SCAN+rVV10": 423.9, "r²SCAN": 427.7, "PBEsol": 386.4, "LDA": 396.2, "HSE06": 421.0}, "polarisation_uC_per_cm2": {"r²SCAN+rVV10": 133.2, "r²SCAN": 133.0, "PBEsol": 132.1, "LDA": 134.3}, "steepest_slope_as_a_field_there_and_back_MV_per_cm": {"r²SCAN+rVV10": [34.4, 34.4], "r²SCAN": [34.6, 34.5], "PBEsol": [31.4, 31.4], "LDA": [32.6, 32.6]}, "reversed_state's_energy_meV_per_formula_unit": {"r²SCAN+rVV10": 2.9, "r²SCAN": 2.9, "PBEsol": 2.7, "LDA": 2.9}, "r²SCAN+rVV10": {"anions'_mean_travel_against_the_cations_A": 1.189, "effective_charge_of_an_anion_over_that_travel_e": -2.94, "images": {"charge_switched_uC_per_cm2": [0.0, 6.8, 18.7, 39.2, 67.1, 99.3, 133.4, 166.8, 197.8, 225.6, 246.6, 259.2, 266.3], "energy_meV_per_formula_unit": [0.0, 16.7, 66.3, 156.2, 275.9, 381.9, 423.9, 383.7, 283.9, 165.8, 73.5, 20.8, 2.9], "largest_force_left_eV_per_A": 0.04}}, "top": {"r²SCAN+rVV10": {"a_A": 3.107, "c_A": 4.55, "c_over_a": 1.464, "mean_u": 0.4999, "least_and_most_buckling_of_a_column_A": [0.0, 0.01], "volume_per_cation_site_A3": 19.02, "by_element": {"Al": {"coordination": 3.3, "bond_A": 1.805, "bader_charge_e": 2.52}, "Hf": {"coordination": 4.3, "bond_A": 2.0, "bader_charge_e": 2.33}, "N": {"coordination": 3.3, "bond_A": 1.813, "bader_charge_e": -2.46}}, "mean_stress_in_the_plane_GPa": -35.6}, "gap_eV": {"r²SCAN+rVV10": 3.17, "HSE06": 3.91}}}}, "lowest_free_path_found": {"search": "PET-MAD relaxed 10 paths, towards 1 reversed state. The one that was kept, by its r²SCAN+rVV10 top, began as the route by the layered hexagonal structure, taken by single columns. It has 22 high summits in PET-MAD, of which r²SCAN+rVV10 refined 1.", "barrier_meV_per_formula_unit": {"r²SCAN+rVV10": 83.9, "r²SCAN": 80.1, "PBEsol": 82.0, "LDA": 85.4, "HSE06": 80.6}, "r²SCAN+rVV10": {"barrier_eV_per_cell": 4.03, "barrier_over_the_lowest_uniform_one": 0.2, "columns_at_the_top": {"under a fifth of the way": 16, "on their way": 2, "over four fifths of the way": 6}}, "top": {"r²SCAN+rVV10": {"a_A": 3.107, "c_A": 5.112, "c_over_a": 1.645, "mean_u": 0.4507, "least_and_most_buckling_of_a_column_A": [-0.71, 0.68], "volume_per_cation_site_A3": 21.37, "by_element": {"Al": {"coordination": 3.9, "bond_A": 1.875, "bader_charge_e": 2.5}, "Hf": {"coordination": 4.2, "bond_A": 2.041, "bader_charge_e": 2.34}, "N": {"coordination": 3.8, "bond_A": 1.882, "bader_charge_e": -2.44}}, "mean_stress_in_the_plane_GPa": -5.6}, "gap_eV": {"r²SCAN+rVV10": 3.07, "HSE06": 3.84}}}, "changes": {"from": "AlN with Hf on 6.25% of the cation sites and compensating vacancies on 2.08% of the cation sites, as a (0001) film at 0% biaxial strain", "the barrier to uniform reversal by the layered hexagonal structure, in meV per formula unit": {"r²SCAN+rVV10": 71.1, "r²SCAN": 69.4, "PBEsol": 69.6, "LDA": 73.0, "HSE06": 70.0, "methods_agree_on_the_sign": "yes"}, "the barrier on the lowest free path found, in meV per formula unit": {"r²SCAN+rVV10": 3.3, "r²SCAN": 2.9, "PBEsol": 3.5, "LDA": 3.7, "HSE06": 2.9, "methods_agree_on_the_sign": "yes"}, "the polarisation that reverses by the layered hexagonal structure, in μC/cm²": {"r²SCAN+rVV10": 4.9, "r²SCAN": 4.8, "PBEsol": 5.0, "LDA": 5.2, "methods_agree_on_the_sign": "yes"}}, "r²SCAN+rVV10_structure_at_the_top_by_the_layered_hexagonal_structure": {"cell_A": [[9.321, 0.0, 0.0], [0.0, 10.763, 0.0], [0.0, 0.0, 9.1]], "fractional_positions": {"Al": "0.9973 0.0003 0.9698; 0.1654 0.2531 0.9751; 0.0022 0.1668 0.2177; 0.1647 0.4197 0.2194; 0.9957 0.9998 0.4699; 0.1651 0.2554 0.4645; 0.0028 0.1680 0.7220; 0.1618 0.4173 0.7206; 0.9984 0.5011 0.9697; 0.1634 0.7467 0.9679; 0.9985 0.6674 0.2194; 0.1633 0.9130 0.2074; 0.9971 0.5004 0.4706; 0.1618 0.7440 0.4728; 0.9976 0.6646 0.7212; 0.1621 0.9154 0.7325; 0.3332 0.9982 0.9704; 0.5031 0.2504 0.9821; 0.3310 0.1680 0.2073; 0.5014 0.4166 0.2195; 0.5048 0.2531 0.4560; 0.3300 0.1649 0.7333; 0.3325 0.5038 0.9817; 0.5057 0.7441 0.9319; 0.3324 0.6711 0.2196; 0.5011 0.9174 0.2040; 0.3327 0.5044 0.4585; 0.5094 0.7422 0.5144; 0.3268 0.6723 0.7224; 0.5020 0.9172 0.7342; 0.6697 0.9990 0.9668; 0.8344 0.2502 0.9717; 0.6696 0.1654 0.2168; 0.8346 0.4135 0.2192; 0.6709 0.9984 0.4725; 0.8345 0.2485 0.4680; 0.6710 0.1632 0.7223; 0.8377 0.4130 0.7210; 0.6722 0.5070 0.9399; 0.8262 0.7472 0.9296; 0.8356 0.9185 0.2186; 0.6739 0.5059 0.5005; 0.8269 0.7479 0.5109; 0.8359 0.9182 0.7213", "Hf": "0.3347 0.9978 0.4689; 0.4954 0.4161 0.7197; 0.6672 0.6683 0.2210", "N": "0.0016 0.0022 0.2167; 0.1670 0.2525 0.2168; 0.0032 0.1666 0.4694; 0.1661 0.4205 0.4631; 0.0019 0.0035 0.7231; 0.1688 0.2523 0.7230; 0.0014 0.1674 0.9703; 0.1672 0.4190 0.9770; 0.9976 0.5009 0.2191; 0.1646 0.7477 0.2171; 0.9946 0.6649 0.4757; 0.1533 0.9086 0.4674; 0.9996 0.4983 0.7214; 0.1612 0.7520 0.7237; 0.9954 0.6665 0.9648; 0.1660 0.9162 0.9722; 0.3319 0.0008 0.2195; 0.4995 0.2493 0.2159; 0.3345 0.1807 0.4669; 0.5022 0.4201 0.4745; 0.3299 0.9991 0.7190; 0.5006 0.2339 0.7224; 0.3334 0.1665 0.9735; 0.5005 0.4184 0.9647; 0.3353 0.5018 0.2209; 0.4870 0.7589 0.2207; 0.3348 0.6701 0.4733; 0.5138 0.9071 0.4745; 0.3162 0.5090 0.7195; 0.4943 0.7516 0.7239; 0.3340 0.6688 0.9686; 0.5002 0.9159 0.9630; 0.6669 0.9995 0.2158; 0.8362 0.2477 0.2204; 0.6669 0.1653 0.4647; 0.8336 0.4139 0.4736; 0.6683 0.9996 0.7235; 0.8351 0.2467 0.7193; 0.6681 0.1663 0.9745; 0.8333 0.4156 0.9667; 0.6681 0.4852 0.2197; 0.8465 0.7587 0.2204; 0.6685 0.6653 0.4575; 0.8338 0.9153 0.4747; 0.6781 0.5031 0.7209; 0.8359 0.7532 0.7201; 0.6666 0.6671 0.9846; 0.8339 0.9146 0.9652"}}, "run_times": ["one route's r²SCAN+rVV10 relaxations and elastic bands in our DFT code, with starts and steps from PET-MAD (95 atoms): 732 s on 8 vCPUs (AMD EPYC 9755).", "a search for paths with PET-MAD, and its r²SCAN+rVV10 saddles in our DFT code, 2 runs (95 atoms): 3,106 to 6,337 s each on 16 vCPUs (AMD EPYC 9755).", "r²SCAN+rVV10 single points in our DFT code, with a search for lower electronic states and Bader charges (95 atoms): 462 s on 8 vCPUs (AMD EPYC 9755).", "the phases, bands and saddle relaxed again in r²SCAN, in our DFT code, with steps from PET-MAD (95 atoms): 368 s on 8 vCPUs (AMD EPYC 9755).", "r²SCAN single points in our DFT code, with a search for lower electronic states (95 atoms): 151 s on 8 vCPUs (AMD EPYC 9755).", "the phases, bands and saddle relaxed again in PBEsol, in our DFT code, with steps from PET-MAD (95 atoms): 402 s on 8 vCPUs (AMD EPYC 9755).", "PBEsol single points in our DFT code, with a search for lower electronic states (95 atoms): 45 s on 8 vCPUs (AMD EPYC 9755).", "the phases, bands and saddle relaxed again in LDA, in our DFT code, with steps from PET-MAD (95 atoms): 297 s on 8 vCPUs (AMD EPYC 9755).", "LDA single points in our DFT code, with a search for lower electronic states (95 atoms): 38 s on 8 vCPUs (AMD EPYC 9755).", "HSE06 single points in our DFT code, with a search for lower electronic states (95 atoms): 23 s on one H100.", "r²SCAN+rVV10 single points in our DFT code, with a search for lower electronic states and Berry phases (95 atoms): 402 s on 8 vCPUs (AMD EPYC 9755).", "r²SCAN single points in our DFT code, with a search for lower electronic states and Berry phases (95 atoms): 343 s on 8 vCPUs (AMD EPYC 9755).", "PBEsol single points in our DFT code, with a search for lower electronic states and Berry phases (95 atoms): 96 s on 8 vCPUs (AMD EPYC 9755).", "LDA single points in our DFT code, with a search for lower electronic states and Berry phases (95 atoms): 84 s on 8 vCPUs (AMD EPYC 9755)."]}